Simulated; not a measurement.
{"formula": "Ni4ZnSi", "space_group": "C2/m", "property": "electric field gradients and quadrupole couplings", "method": {"name": "r²SCAN", "program": "our DFT code", "known_error": "In our tests on 74 crystals, 83 quadrupole couplings of various elements lay typically 10% from the measured ones, and within 25% four times in five, though small ones can be far off."}, "notes": ["The gradients are for atoms at rest. Vzz is the tensor's principal value of largest size. A coupling is the size of eQVzz/h, for the isotope's tabulated quadrupole moment Q (Stone, IAEA, INDC(NDS)-0833, 2021). A site's number counts its element's sites in the structure's order."], "caution": "Some of these results are doubtful; see the notes after them.", "structure": {"cell": {"a": 8.595, "b": 2.589, "c": 6.357, "beta": 112.21}, "sites": [["Ni", "4i", 0.3294, 0, 0.1848], ["Ni", "4i", 0.3491, 0, 0.654], ["Zn", "2a", 0, 0, 0], ["Si", "2c", 0, 0, 0.5]], "relaxed_in": "r²SCAN", "starting_structure": "a calculated one from the Alexandria database"}, "values": {"sites": {"Ni1": {"Vzz_1e21_V_per_m2": -2.51, "asymmetry": 0.11, "isotope": "61Ni", "quadrupole_coupling_size_MHz": 9.83, "highest_NQR_line_MHz": 4.93}, "Ni2": {"Vzz_1e21_V_per_m2": -2.18, "asymmetry": 0.89, "isotope": "61Ni", "quadrupole_coupling_size_MHz": 8.54, "highest_NQR_line_MHz": 4.8}, "Zn": {"Vzz_1e21_V_per_m2": -2.02, "asymmetry": 0.75, "Vzz_axis": "at 38° to its shortest bond (to Ni)", "isotope": "67Zn", "quadrupole_coupling_size_MHz": 5.97, "highest_NQR_line_MHz": 1.65}, "Si": {"Vzz_1e21_V_per_m2": -2.13, "asymmetry": 0.76}}}, "ground_state": {"method": "r²SCAN", "program": "our DFT code", "energy_above_hull_meV_per_atom": 92, "magnetic_order": "none"}, "notes_on_the_results": {"notes": ["The gradient at Ni1 and Ni2 is less sure than the known error says. In our repeats of gradients over 0.3 × 10²¹ V/m² that passed our other checks, our DFT code's and VASP's sizes differed by over a quarter at 17 of 48 sites of Ni and 12 of 44 of Ir, against 4% of all others.", "At Ni1, Ni2 and Si, a coarser mesh of k-points may change the gradient by up to a quarter, or by 0.04 × 10²¹ V/m² where it is small.", "Where the asymmetry is near 1, Vzz's sign and axis say little."]}, "run_times": {"this_property": ["Our DFT code, r²SCAN single point with electric field gradients, 2 runs (6 atoms): 22 s (2,904 k-points) and 34 s (5,880 k-points) on 16 vCPUs."]}}